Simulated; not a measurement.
{"material": "amorphous Ba₀.₅Si₀.₅O₀.₉₁N₀.₃₉ on GaN", "family": "amorphous insulators on GaN and silicon carbide", "design": {"channel": "GaN", "host": "Si", "guest": "Ba", "share": 0.5, "nitrogen": 0.3}, "what": "one periodic stack of amorphous Ba₀.₅Si₀.₅O₀.₉₁N₀.₃₉ and GaN(0001), with two interfaces", "formula": "Ba25Ga120H18N142O51Si25", "method": "Quenched from the melt with the learned potential PET-MAD, and partly relaxed in r²SCAN with the channel's inner planes held. The barriers use this stack's line-up, HSE06 edges for the channel, and dielectric-dependent PBE0 edges for the vibrating glass. The channel is two mirrored halves, whose backs are capped with hydrogen and face each other across a gap.", "check_against_measurements": {"summary": "Barriers for holes were compared with 18 photoemission values from three groups, mostly of simple oxides on GaN. A change of insulator within one group's values was 0.63 eV off, against 1.03 eV for predicting no change, but among the metal oxides alone it was hardly better than predicting no change. Barriers for electrons failed the same check (1.6 eV off, no better than no change), and oxynitrides, the interface's own dipole and the other properties are unchecked.", "properties": {"barrier for holes": {"bar": "missed, with an error in a change of 0.63 eV, where 0.5 was allowed and predicting no change gives 1.03", "least_change_taken_as_resolved": "0.65 eV"}}, "failed": {"barrier for electrons": "an error in a change of 1.63 eV, against a bar of 0.50 and 1.60 for predicting no change"}}, "known_limit": "Against 12 measured cases on GaN and SiC, ten of this method's conduction edges were within about 0.8 eV, as often high as low. MgO's was about 3 eV too low, and that of an oxide of Al and Ti 1.5 eV too high. So a change in the barrier for electrons between insulators was no better than predicting none.", "caveats": ["By our own rule, a cell is partly crystallised if its cations' strongest Bragg peak is over half a perfect crystal's. Glassy ones have 0.15 to 0.4 of it, and some lie between.", "The hybrid's gaps of these glasses can miss those of real films by about 2 eV either way. Silica's is 9.9 eV against a measured 8.9 (Afanas'ev and Stesmans, 2000), and MgO's barriers on GaN are 2.3 eV for holes and 0.1 for electrons, against a measured 1.2 and 2.8 (Supardan and colleagues, 2019)."], "against_photoemission": "This very pair wasn't compared. In the check's SiO₂ on GaN, the barrier for holes is within 0.1 eV of the median of 2 series of measurements (whose values span 1.2 eV). Nitrogen moves the valence edge, and this design may miss by another amount.", "quench_ps": 13.8, "partly_crystallised": false, "strongest_bragg_peak_of_the_cations": 0.177, "barriers_ev": {"electrons": 0.666, "holes": 0.909}, "r2scan_gap_at_one_k_point_ev": 0.509, "largest_force_left_ev_angstrom": 0.276, "structure_from_learned_potential": {"lattice_angstrom": [[9.567, 5.524, 0.0], [-9.567, 5.524, 0.0], [0.0, 0.0, 51.555]], "sites_fractional": [["Ga", 0.9925, 0.486, 0.5461], ["Ga", 0.1689, 0.8338, 0.5327], ["Ga", 0.9967, 0.9966, 0.534], ["Ga", 0.1426, 0.3251, 0.5443], ["Ga", 0.3345, 0.6672, 0.543], ["Ga", 0.3278, 0.1637, 0.5431], ["Ga", 0.4879, 0.49, 0.5448], ["Ga", 0.6585, 0.8326, 0.5491], ["Ga", 0.497, 0.9953, 0.5497], ["Ga", 0.6597, 0.3332, 0.5439], ["Ga", 0.838, 0.6701, 0.5466], ["Ga", 0.8513, 0.1763, 0.5438], ["N", 0.1609, 0.6616, 0.5326], ["N", 0.3367, 0.0022, 0.5316], ["N", 0.1625, 0.1671, 0.5316], ["N", 0.3213, 0.491, 0.5332], ["N", 0.4997, 0.8354, 0.5319], ["N", 0.4937, 0.3295, 0.5308], ["N", 0.6623, 0.6635, 0.5352], ["N", 0.8285, 0.9964, 0.5328], ["N", 0.6698, 0.1655, 0.5355], ["N", 0.8313, 0.5008, 0.5336], ["N", 0.9986, 0.8308, 0.5295], ["N", 0.996, 0.3371, 0.5271], ["Ga", 0.1656, 0.6608, 0.4929], ["Ga", 0.3389, 0.0042, 0.4928], ["Ga", 0.1693, 0.1704, 0.4926], ["Ga", 0.332, 0.4984, 0.4942], ["Ga", 0.5009, 0.8347, 0.4945], ["Ga", 0.5005, 0.3344, 0.4933], ["Ga", 0.6658, 0.6668, 0.4955], ["Ga", 0.8281, 0.9994, 0.4931], ["Ga", 0.6669, 0.1663, 0.4952], ["Ga", 0.8338, 0.4999, 0.4948], ["Ga", 0.9968, 0.8304, 0.4908], ["Ga", 0.9996, 0.3338, 0.4914], ["N", 0.0, 0.5, 0.4814], ["N", 0.1667, 0.8333, 0.4814], ["N", 0.0, 0.0, 0.4814], ["N", 0.1667, 0.3333, 0.4814], ["N", 0.3333, 0.6667, 0.4814], ["N", 0.3333, 0.1667, 0.4814], ["N", 0.5, 0.5, 0.4814], ["N", 0.6667, 0.8333, 0.4814], ["N", 0.5, 0.0, 0.4814], ["N", 0.6667, 0.3333, 0.4814], ["N", 0.8333, 0.6667, 0.4814], ["N", 0.8333, 0.1667, 0.4814], ["Ga", 0.0, 0.5, 0.4435], ["Ga", 0.1667, 0.8333, 0.4435], ["Ga", 0.0, 0.0, 0.4435], ["Ga", 0.1667, 0.3333, 0.4435], ["Ga", 0.3333, 0.6667, 0.4435], ["Ga", 0.3333, 0.1667, 0.4435], ["Ga", 0.5, 0.5, 0.4435], ["Ga", 0.6667, 0.8333, 0.4435], ["Ga", 0.5, 0.0, 0.4435], ["Ga", 0.6667, 0.3333, 0.4435], ["Ga", 0.8333, 0.6667, 0.4435], ["Ga", 0.8333, 0.1667, 0.4435], ["N", 0.1667, 0.6667, 0.4311], ["N", 0.3333, 1.0, 0.4311], ["N", 0.1667, 0.1667, 0.4311], ["N", 0.3333, 0.5, 0.4311], ["N", 0.5, 0.8333, 0.4311], ["N", 0.5, 0.3333, 0.4311], ["N", 0.6667, 0.6667, 0.4311], ["N", 0.8333, 1.0, 0.4311], ["N", 0.6667, 0.1667, 0.4311], ["N", 0.8333, 0.5, 0.4311], ["N", 0.0, 0.8333, 0.4311], ["N", 1.0, 0.3333, 0.4311], ["Ga", 0.1667, 0.6667, 0.3931], ["Ga", 0.3333, 1.0, 0.3931], ["Ga", 0.1667, 0.1667, 0.3931], ["Ga", 0.3333, 0.5, 0.3931], ["Ga", 0.5, 0.8333, 0.3931], ["Ga", 0.5, 0.3333, 0.3931], ["Ga", 0.6667, 0.6667, 0.3931], ["Ga", 0.8333, 1.0, 0.3931], ["Ga", 0.6667, 0.1667, 0.3931], ["Ga", 0.8333, 0.5, 0.3931], ["Ga", 0.0, 0.8333, 0.3931], ["Ga", 1.0, 0.3333, 0.3931], ["N", 0.0, 0.5, 0.3807], ["N", 0.1667, 0.8333, 0.3807], ["N", 0.0, 0.0, 0.3807], ["N", 0.1667, 0.3333, 0.3807], ["N", 0.3333, 0.6667, 0.3807], ["N", 0.3333, 0.1667, 0.3807], ["N", 0.5, 0.5, 0.3807], ["N", 0.6667, 0.8333, 0.3807], ["N", 0.5, 0.0, 0.3807], ["N", 0.6667, 0.3333, 0.3807], ["N", 0.8333, 0.6667, 0.3807], ["N", 0.8333, 0.1667, 0.3807], ["Ga", 0.0, 0.5, 0.3427], ["Ga", 0.1667, 0.8333, 0.3427], ["Ga", 0.0, 0.0, 0.3427], ["Ga", 0.1667, 0.3333, 0.3427], ["Ga", 0.3333, 0.6667, 0.3427], ["Ga", 0.3333, 0.1667, 0.3427], ["Ga", 0.5, 0.5, 0.3427], ["Ga", 0.6667, 0.8333, 0.3427], ["Ga", 0.5, 0.0, 0.3427], ["Ga", 0.6667, 0.3333, 0.3427], ["Ga", 0.8333, 0.6667, 0.3427], ["Ga", 0.8333, 0.1667, 0.3427], ["N", 0.1667, 0.6667, 0.3303], ["N", 0.3333, 1.0, 0.3303], ["N", 0.1667, 0.1667, 0.3303], ["N", 0.3333, 0.5, 0.3303], ["N", 0.5, 0.8333, 0.3303], ["N", 0.5, 0.3333, 0.3303], ["N", 0.6667, 0.6667, 0.3303], ["N", 0.8333, 1.0, 0.3303], ["N", 0.6667, 0.1667, 0.3303], ["N", 0.8333, 0.5, 0.3303], ["N", 0.0, 0.8333, 0.3303], ["N", 1.0, 0.3333, 0.3303], ["H", 0.3333, 1.0, 0.3105], ["H", 0.1667, 0.1667, 0.3105], ["H", 0.3333, 0.5, 0.3105], ["H", 0.5, 0.8333, 0.3105], ["H", 0.6667, 0.6667, 0.3105], ["H", 0.6667, 0.1667, 0.3105], ["H", 0.8333, 0.5, 0.3105], ["H", 0.0, 0.8333, 0.3105], ["H", 1.0, 0.3333, 0.3105], ["Ga", 0.0082, 0.5036, 0.0006], ["Ga", 0.1759, 0.8398, 0.0026], ["Ga", 0.0009, 0.0018, 0.0015], ["Ga", 0.1939, 0.3435, 0.0018], ["Ga", 0.3351, 0.6688, 0.0015], ["Ga", 0.3326, 0.1891, 0.9938], ["Ga", 0.4831, 0.4847, 0.001], ["Ga", 0.6697, 0.8339, 0.9992], ["Ga", 0.5049, 0.0075, 0.0013], ["Ga", 0.6767, 0.3373, 0.0008], ["Ga", 0.8348, 0.6655, 0.9992], ["Ga", 0.8393, 0.1655, 0.9975], ["N", 0.1706, 0.6709, 0.0135], ["N", 0.3383, 0.0074, 0.0126], ["N", 0.1665, 0.1639, 0.0131], ["N", 0.3398, 0.5141, 0.0164], ["N", 0.5043, 0.8369, 0.0112], ["N", 0.5077, 0.3305, 0.0121], ["N", 0.6629, 0.6607, 0.01], ["N", 0.8326, 0.9979, 0.0132], ["N", 0.6765, 0.1707, 0.0121], ["N", 0.8409, 0.5041, 0.0131], ["N", 0.002, 0.8324, 0.0113], ["N", 0.0112, 0.3351, 0.0104], ["Ga", 0.1672, 0.6669, 0.051], ["Ga", 0.3345, 0.0025, 0.0499], ["Ga", 0.1679, 0.1659, 0.0504], ["Ga", 0.3339, 0.5017, 0.0525], ["Ga", 0.5007, 0.8337, 0.05], ["Ga", 0.4998, 0.331, 0.0498], ["Ga", 0.6656, 0.6655, 0.0494], ["Ga", 0.8329, 0.0001, 0.0504], ["Ga", 0.6685, 0.1674, 0.0501], ["Ga", 0.8341, 0.5006, 0.0506], ["Ga", 0.0001, 0.8331, 0.0502], ["Ga", 0.0013, 0.3327, 0.0494], ["N", 0.0, 0.5, 0.0628], ["N", 0.1667, 0.8333, 0.0628], ["N", 0.0, 0.0, 0.0628], ["N", 0.1667, 0.3333, 0.0628], ["N", 0.3333, 0.6667, 0.0628], ["N", 0.3333, 0.1667, 0.0628], ["N", 0.5, 0.5, 0.0628], ["N", 0.6667, 0.8333, 0.0628], ["N", 0.5, 0.0, 0.0628], ["N", 0.6667, 0.3333, 0.0628], ["N", 0.8333, 0.6667, 0.0628], ["N", 0.8333, 0.1667, 0.0628], ["Ga", 0.0, 0.5, 0.1008], ["Ga", 0.1667, 0.8333, 0.1008], ["Ga", 0.0, 0.0, 0.1008], ["Ga", 0.1667, 0.3333, 0.1008], ["Ga", 0.3333, 0.6667, 0.1008], ["Ga", 0.3333, 0.1667, 0.1008], ["Ga", 0.5, 0.5, 0.1008], ["Ga", 0.6667, 0.8333, 0.1008], ["Ga", 0.5, 0.0, 0.1008], ["Ga", 0.6667, 0.3333, 0.1008], ["Ga", 0.8333, 0.6667, 0.1008], ["Ga", 0.8333, 0.1667, 0.1008], ["N", 0.1667, 0.6667, 0.1132], ["N", 0.3333, 1.0, 0.1132], ["N", 0.1667, 0.1667, 0.1132], ["N", 0.3333, 0.5, 0.1132], ["N", 0.5, 0.8333, 0.1132], ["N", 0.5, 0.3333, 0.1132], ["N", 0.6667, 0.6667, 0.1132], ["N", 0.8333, 1.0, 0.1132], ["N", 0.6667, 0.1667, 0.1132], ["N", 0.8333, 0.5, 0.1132], ["N", 0.0, 0.8333, 0.1132], ["N", 1.0, 0.3333, 0.1132], ["Ga", 0.1667, 0.6667, 0.1511], ["Ga", 0.3333, 1.0, 0.1511], ["Ga", 0.1667, 0.1667, 0.1511], ["Ga", 0.3333, 0.5, 0.1511], ["Ga", 0.5, 0.8333, 0.1511], ["Ga", 0.5, 0.3333, 0.1511], ["Ga", 0.6667, 0.6667, 0.1511], ["Ga", 0.8333, 1.0, 0.1511], ["Ga", 0.6667, 0.1667, 0.1511], ["Ga", 0.8333, 0.5, 0.1511], ["Ga", 0.0, 0.8333, 0.1511], ["Ga", 1.0, 0.3333, 0.1511], ["N", 0.0, 0.5, 0.1635], ["N", 0.1667, 0.8333, 0.1635], ["N", 0.0, 0.0, 0.1635], ["N", 0.1667, 0.3333, 0.1635], ["N", 0.3333, 0.6667, 0.1635], ["N", 0.3333, 0.1667, 0.1635], ["N", 0.5, 0.5, 0.1635], ["N", 0.6667, 0.8333, 0.1635], ["N", 0.5, 0.0, 0.1635], ["N", 0.6667, 0.3333, 0.1635], ["N", 0.8333, 0.6667, 0.1635], ["N", 0.8333, 0.1667, 0.1635], ["Ga", 0.0, 0.5, 0.2015], ["Ga", 0.1667, 0.8333, 0.2015], ["Ga", 0.0, 0.0, 0.2015], ["Ga", 0.1667, 0.3333, 0.2015], ["Ga", 0.3333, 0.6667, 0.2015], ["Ga", 0.3333, 0.1667, 0.2015], ["Ga", 0.5, 0.5, 0.2015], ["Ga", 0.6667, 0.8333, 0.2015], ["Ga", 0.5, 0.0, 0.2015], ["Ga", 0.6667, 0.3333, 0.2015], ["Ga", 0.8333, 0.6667, 0.2015], ["Ga", 0.8333, 0.1667, 0.2015], ["N", 0.1667, 0.6667, 0.2139], ["N", 0.3333, 1.0, 0.2139], ["N", 0.1667, 0.1667, 0.2139], ["N", 0.3333, 0.5, 0.2139], ["N", 0.5, 0.8333, 0.2139], ["N", 0.5, 0.3333, 0.2139], ["N", 0.6667, 0.6667, 0.2139], ["N", 0.8333, 1.0, 0.2139], ["N", 0.6667, 0.1667, 0.2139], ["N", 0.8333, 0.5, 0.2139], ["N", 0.0, 0.8333, 0.2139], ["N", 1.0, 0.3333, 0.2139], ["H", 0.3333, 1.0, 0.2337], ["H", 0.1667, 0.1667, 0.2337], ["H", 0.3333, 0.5, 0.2337], ["H", 0.5, 0.8333, 0.2337], ["H", 0.6667, 0.6667, 0.2337], ["H", 0.6667, 0.1667, 0.2337], ["H", 0.8333, 0.5, 0.2337], ["H", 0.0, 0.8333, 0.2337], ["H", 1.0, 0.3333, 0.2337], ["O", 0.1945, 0.7601, 0.7657], ["O", 0.8975, 0.7229, 0.5802], ["Si", 0.1729, 0.2274, 0.8319], ["O", 0.8634, 0.9969, 0.8701], ["N", 0.6497, 0.8484, 0.586], ["Si", 0.2691, 0.9317, 0.7659], ["Ba", 0.6957, 0.4348, 0.7161], ["O", 0.2169, 0.8233, 0.9636], ["N", 0.476, 0.3525, 0.6763], ["O", 0.4349, 0.9866, 0.773], ["Si", 0.8581, 0.5399, 0.8916], ["N", 0.5677, 0.8433, 0.6722], ["O", 0.5622, 0.2305, 0.8557], ["N", 0.2976, 0.4471, 0.9073], ["Ba", 0.26, 0.7364, 0.7131], ["Si", 0.1438, 0.9322, 0.8173], ["Ba", 0.8354, 0.2342, 0.8503], ["Ba", 0.2121, 0.154, 0.6552], ["O", 0.8636, 0.9814, 0.9216], ["O", 0.3205, 0.1628, 0.5791], ["O", 0.2477, 0.9806, 0.6853], ["O", 0.925, 0.7072, 0.8905], ["O", 0.9997, 0.4131, 0.7834], ["O", 0.6894, 0.4761, 0.8832], ["O", 0.9848, 0.1472, 0.6379], ["N", 0.2547, 0.3431, 0.8568], ["Ba", 0.6679, 0.629, 0.6056], ["N", 0.7006, 0.525, 0.6519], ["Si", 0.3881, 0.4567, 0.8362], ["N", 0.1297, 0.269, 0.7605], ["Si", 0.9487, 0.3559, 0.721], ["N", 0.8136, 0.2919, 0.743], ["Si", 0.4846, 0.8243, 0.5941], ["O", 0.1661, 0.1353, 0.7158], ["Ba", 0.9797, 0.7227, 0.6648], ["N", 0.4688, 0.9681, 0.5861], ["Si", 0.5777, 0.3393, 0.6497], ["O", 0.3556, 0.9889, 0.9216], ["O", 0.5905, 0.6184, 0.6937], ["Si", 0.1682, 0.9825, 0.7116], ["O", 0.9141, 0.2176, 0.8986], ["Ba", 0.4951, 0.5701, 0.9392], ["O", 0.5328, 0.4538, 0.8445], ["Si", 0.8585, 0.5126, 0.9535], ["Ba", 0.7467, 0.2183, 0.6016], ["Ba", 0.6855, 0.1788, 0.9289], ["N", 0.1938, 0.9906, 0.7869], ["Si", 0.5615, 0.5255, 0.6668], ["N", 0.1057, 0.4821, 0.7332], ["O", 0.4502, 0.4368, 0.5811], ["Si", 0.3489, 0.9867, 0.9525], ["O", 0.6947, 0.8445, 0.9625], ["O", 0.4181, 0.6132, 0.835], ["Si", 0.117, 0.4243, 0.7624], ["Si", 0.2648, 0.3073, 0.8898], ["O", 0.0242, 0.2077, 0.8255], ["O", 0.4197, 0.3721, 0.7607], ["O", 0.6434, 0.2348, 0.6514], ["O", 0.9273, 0.4746, 0.8734], ["Ba", 0.6543, 0.0095, 0.7462], ["O", 0.4805, 0.5842, 0.6478], ["N", 0.4606, 0.2831, 0.6241], ["O", 0.7247, 0.3689, 0.9648], ["Si", 0.0478, 0.1477, 0.7348], ["Ba", 0.9616, 0.0179, 0.599], ["Si", 0.1794, 0.6609, 0.9518], ["Ba", 0.3428, 0.749, 0.8033], ["Ba", 0.9331, 0.6536, 0.7763], ["O", 0.6135, 0.327, 0.5797], ["N", 0.1245, 0.1438, 0.898], ["N", 0.3072, 0.338, 0.8099], ["N", 0.9242, 0.9935, 0.7457], ["O", 0.2325, 0.8719, 0.8325], ["N", 0.3386, 0.3664, 0.9748], ["Si", 0.2938, 0.3632, 0.7771], ["Ba", 0.2008, 0.5696, 0.8795], ["O", 0.3001, 0.6347, 0.965], ["O", 0.752, 0.3885, 0.7877], ["O", 0.3506, 0.6802, 0.5785], ["N", 0.0176, 0.5363, 0.9637], ["O", 0.2914, 0.6293, 0.6703], ["Si", 0.9478, 0.0902, 0.8953], ["Ba", 0.2293, 0.462, 0.6081], ["O", 0.1791, 0.67, 0.9212], ["N", 0.0011, 0.2723, 0.5756], ["O", 0.7647, 0.8736, 0.7068], ["O", 0.7687, 0.1523, 0.7896], ["Ba", 0.1043, 0.3187, 0.9424], ["N", 0.0042, 0.8458, 0.7102], ["Si", 0.8353, 0.9909, 0.9534], ["O", 0.8955, 0.395, 0.695], ["Ba", 0.3365, 0.441, 0.7147], ["O", 0.9844, 0.222, 0.7142], ["O", 0.2668, 0.979, 0.7355], ["O", 0.1731, 0.0779, 0.8348], ["Ba", 0.1486, 0.7753, 0.594], ["O", 0.843, 0.4855, 0.922], ["O", 0.4161, 0.2939, 0.8876], ["Ba", 0.0464, 0.8812, 0.9295], ["Si", 0.5516, 0.3587, 0.8677], ["Si", 0.8271, 0.3057, 0.7761], ["O", 0.4972, 0.7482, 0.7233], ["Si", 0.8712, 0.846, 0.7271], ["Ba", 0.3012, 0.0233, 0.8758], ["O", 0.4955, 0.0176, 0.965], ["N", 0.9969, 0.4105, 0.5801], ["O", 0.9729, 0.8256, 0.819], ["O", 0.9753, 0.9928, 0.9656], ["Ba", 0.9217, 0.0139, 0.7939], ["Ba", 0.4909, 0.2262, 0.798], ["Ba", 0.7897, 0.7557, 0.8569], ["Si", 0.4596, 0.2956, 0.5918], ["Ba", 0.8136, 0.1243, 0.6707], ["O", 0.1193, 0.9013, 0.6305], ["Ba", 0.4054, 0.9921, 0.6414], ["Si", 0.5998, 0.7744, 0.6987], ["N", 0.4157, 0.7689, 0.6248], ["Si", 0.4374, 0.7131, 0.6539], ["O", 0.2871, 0.0814, 0.9633], ["O", 0.7883, 0.6985, 0.7427], ["O", 0.2758, 0.509, 0.776], ["O", 0.8432, 0.6473, 0.9621], ["N", 0.8348, 0.138, 0.9614]]}, "structure_after_r2scan": {"lattice_angstrom": [[9.567, 5.524, 0.0], [-9.567, 5.524, 0.0], [0.0, 0.0, 51.555]], "sites_fractional": [["Ga", 0.998, 0.4906, 0.545], ["Ga", 0.1661, 0.843, 0.5429], ["Ga", 0.0073, 0.9931, 0.543], ["Ga", 0.1456, 0.325, 0.5442], ["Ga", 0.3347, 0.672, 0.5434], ["Ga", 0.3303, 0.1645, 0.5434], ["Ga", 0.4899, 0.4936, 0.5438], ["Ga", 0.6635, 0.8361, 0.5486], ["Ga", 0.4994, 0.9992, 0.5486], ["Ga", 0.6615, 0.3352, 0.5442], ["Ga", 0.8352, 0.6677, 0.5452], ["Ga", 0.8521, 0.1751, 0.5435], ["N", 0.1634, 0.6682, 0.5331], ["N", 0.3385, 0.0037, 0.5316], ["N", 0.1659, 0.1688, 0.5317], ["N", 0.3227, 0.4954, 0.5332], ["N", 0.5024, 0.8373, 0.5318], ["N", 0.4962, 0.3321, 0.5309], ["N", 0.6618, 0.6646, 0.5342], ["N", 0.8362, 0.9983, 0.5334], ["N", 0.6722, 0.1688, 0.535], ["N", 0.832, 0.4987, 0.533], ["N", 0.9948, 0.8264, 0.5291], ["N", 0.9983, 0.3376, 0.5273], ["Ga", 0.1655, 0.6663, 0.4944], ["Ga", 0.3352, 0.0005, 0.4939], ["Ga", 0.1667, 0.1674, 0.4937], ["Ga", 0.3313, 0.499, 0.4944], ["Ga", 0.5014, 0.835, 0.4945], ["Ga", 0.4998, 0.3334, 0.4935], ["Ga", 0.6667, 0.6675, 0.4952], ["Ga", 0.8328, 0.9989, 0.4946], ["Ga", 0.6671, 0.1664, 0.4953], ["Ga", 0.8338, 0.5002, 0.4946], ["Ga", 0.9987, 0.8318, 0.4925], ["Ga", 0.9999, 0.3341, 0.4916], ["N", 0.0, 0.5, 0.4814], ["N", 0.1667, 0.8333, 0.4814], ["N", 0.0, 0.0, 0.4814], ["N", 0.1667, 0.3333, 0.4814], ["N", 0.3333, 0.6667, 0.4814], ["N", 0.3333, 0.1667, 0.4814], ["N", 0.5, 0.5, 0.4814], ["N", 0.6667, 0.8333, 0.4814], ["N", 0.5, 0.0, 0.4814], ["N", 0.6667, 0.3333, 0.4814], ["N", 0.8333, 0.6667, 0.4814], ["N", 0.8333, 0.1667, 0.4814], ["Ga", 0.0, 0.5, 0.4435], ["Ga", 0.1667, 0.8333, 0.4435], ["Ga", 0.0, 0.0, 0.4435], ["Ga", 0.1667, 0.3333, 0.4435], ["Ga", 0.3333, 0.6667, 0.4435], ["Ga", 0.3333, 0.1667, 0.4435], ["Ga", 0.5, 0.5, 0.4435], ["Ga", 0.6667, 0.8333, 0.4435], ["Ga", 0.5, 0.0, 0.4435], ["Ga", 0.6667, 0.3333, 0.4435], ["Ga", 0.8333, 0.6667, 0.4435], ["Ga", 0.8333, 0.1667, 0.4435], ["N", 0.1667, 0.6667, 0.4311], ["N", 0.3333, 1.0, 0.4311], ["N", 0.1667, 0.1667, 0.4311], ["N", 0.3333, 0.5, 0.4311], ["N", 0.5, 0.8333, 0.4311], ["N", 0.5, 0.3333, 0.4311], ["N", 0.6667, 0.6667, 0.4311], ["N", 0.8333, 1.0, 0.4311], ["N", 0.6667, 0.1667, 0.4311], ["N", 0.8333, 0.5, 0.4311], ["N", 0.0, 0.8333, 0.4311], ["N", 1.0, 0.3333, 0.4311], ["Ga", 0.1667, 0.6667, 0.3931], ["Ga", 0.3333, 1.0, 0.3931], ["Ga", 0.1667, 0.1667, 0.3931], ["Ga", 0.3333, 0.5, 0.3931], ["Ga", 0.5, 0.8333, 0.3931], ["Ga", 0.5, 0.3333, 0.3931], ["Ga", 0.6667, 0.6667, 0.3931], ["Ga", 0.8333, 1.0, 0.3931], ["Ga", 0.6667, 0.1667, 0.3931], ["Ga", 0.8333, 0.5, 0.3931], ["Ga", 0.0, 0.8333, 0.3931], ["Ga", 1.0, 0.3333, 0.3931], ["N", 0.0, 0.5, 0.3807], ["N", 0.1667, 0.8333, 0.3807], ["N", 0.0, 0.0, 0.3807], ["N", 0.1667, 0.3333, 0.3807], ["N", 0.3333, 0.6667, 0.3807], ["N", 0.3333, 0.1667, 0.3807], ["N", 0.5, 0.5, 0.3807], ["N", 0.6667, 0.8333, 0.3807], ["N", 0.5, 0.0, 0.3807], ["N", 0.6667, 0.3333, 0.3807], ["N", 0.8333, 0.6667, 0.3807], ["N", 0.8333, 0.1667, 0.3807], ["Ga", 0.0, 0.5, 0.3427], ["Ga", 0.1667, 0.8333, 0.3427], ["Ga", 0.0, 0.0, 0.3427], ["Ga", 0.1667, 0.3333, 0.3427], ["Ga", 0.3333, 0.6667, 0.3427], ["Ga", 0.3333, 0.1667, 0.3427], ["Ga", 0.5, 0.5, 0.3427], ["Ga", 0.6667, 0.8333, 0.3427], ["Ga", 0.5, 0.0, 0.3427], ["Ga", 0.6667, 0.3333, 0.3427], ["Ga", 0.8333, 0.6667, 0.3427], ["Ga", 0.8333, 0.1667, 0.3427], ["N", 0.1667, 0.6667, 0.3303], ["N", 0.3333, 1.0, 0.3303], ["N", 0.1667, 0.1667, 0.3303], ["N", 0.3333, 0.5, 0.3303], ["N", 0.5, 0.8333, 0.3303], ["N", 0.5, 0.3333, 0.3303], ["N", 0.6667, 0.6667, 0.3303], ["N", 0.8333, 1.0, 0.3303], ["N", 0.6667, 0.1667, 0.3303], ["N", 0.8333, 0.5, 0.3303], ["N", 0.0, 0.8333, 0.3303], ["N", 1.0, 0.3333, 0.3303], ["H", 0.3333, 1.0, 0.3105], ["H", 0.1667, 0.1667, 0.3105], ["H", 0.3333, 0.5, 0.3105], ["H", 0.5, 0.8333, 0.3105], ["H", 0.6667, 0.6667, 0.3105], ["H", 0.6667, 0.1667, 0.3105], ["H", 0.8333, 0.5, 0.3105], ["H", 0.0, 0.8333, 0.3105], ["H", 1.0, 0.3333, 0.3105], ["Ga", 0.0059, 0.5022, 0.0006], ["Ga", 0.174, 0.8387, 0.0025], ["Ga", 0.9984, 0.0006, 0.0013], ["Ga", 0.1921, 0.3427, 0.0014], ["Ga", 0.3327, 0.6676, 0.0013], ["Ga", 0.3303, 0.1884, 0.9936], ["Ga", 0.4811, 0.4834, 0.0007], ["Ga", 0.6675, 0.8321, 0.9993], ["Ga", 0.5024, 0.0059, 0.001], ["Ga", 0.6743, 0.3356, 0.0009], ["Ga", 0.8326, 0.6636, 0.9992], ["Ga", 0.8351, 0.1632, 0.9974], ["N", 0.1687, 0.6699, 0.0134], ["N", 0.3363, 0.006, 0.0124], ["N", 0.1646, 0.1628, 0.0129], ["N", 0.3381, 0.5132, 0.0163], ["N", 0.5023, 0.8356, 0.0112], ["N", 0.5052, 0.329, 0.012], ["N", 0.6615, 0.6591, 0.01], ["N", 0.8305, 0.9963, 0.0132], ["N", 0.6736, 0.169, 0.0121], ["N", 0.8392, 0.5029, 0.0131], ["N", 0.0001, 0.8314, 0.0112], ["N", 0.0089, 0.3334, 0.0102], ["Ga", 0.1671, 0.6668, 0.051], ["Ga", 0.3343, 0.0025, 0.0498], ["Ga", 0.1677, 0.1658, 0.0503], ["Ga", 0.3337, 0.5016, 0.0524], ["Ga", 0.5004, 0.8336, 0.0499], ["Ga", 0.4996, 0.3308, 0.0499], ["Ga", 0.6652, 0.6652, 0.0494], ["Ga", 0.8328, 0.0001, 0.0504], ["Ga", 0.668, 0.167, 0.0501], ["Ga", 0.8339, 0.5004, 0.0506], ["Ga", 0.9998, 0.833, 0.0502], ["Ga", 0.0012, 0.3325, 0.0493], ["N", 0.0, 0.5, 0.0628], ["N", 0.1667, 0.8333, 0.0628], ["N", 0.0, 0.0, 0.0628], ["N", 0.1667, 0.3333, 0.0628], ["N", 0.3333, 0.6667, 0.0628], ["N", 0.3333, 0.1667, 0.0628], ["N", 0.5, 0.5, 0.0628], ["N", 0.6667, 0.8333, 0.0628], ["N", 0.5, 0.0, 0.0628], ["N", 0.6667, 0.3333, 0.0628], ["N", 0.8333, 0.6667, 0.0628], ["N", 0.8333, 0.1667, 0.0628], ["Ga", 0.0, 0.5, 0.1008], ["Ga", 0.1667, 0.8333, 0.1008], ["Ga", 0.0, 0.0, 0.1008], ["Ga", 0.1667, 0.3333, 0.1008], ["Ga", 0.3333, 0.6667, 0.1008], ["Ga", 0.3333, 0.1667, 0.1008], ["Ga", 0.5, 0.5, 0.1008], ["Ga", 0.6667, 0.8333, 0.1008], ["Ga", 0.5, 0.0, 0.1008], ["Ga", 0.6667, 0.3333, 0.1008], ["Ga", 0.8333, 0.6667, 0.1008], ["Ga", 0.8333, 0.1667, 0.1008], ["N", 0.1667, 0.6667, 0.1132], ["N", 0.3333, 1.0, 0.1132], ["N", 0.1667, 0.1667, 0.1132], ["N", 0.3333, 0.5, 0.1132], ["N", 0.5, 0.8333, 0.1132], ["N", 0.5, 0.3333, 0.1132], ["N", 0.6667, 0.6667, 0.1132], ["N", 0.8333, 1.0, 0.1132], ["N", 0.6667, 0.1667, 0.1132], ["N", 0.8333, 0.5, 0.1132], ["N", 0.0, 0.8333, 0.1132], ["N", 1.0, 0.3333, 0.1132], ["Ga", 0.1667, 0.6667, 0.1511], ["Ga", 0.3333, 1.0, 0.1511], ["Ga", 0.1667, 0.1667, 0.1511], ["Ga", 0.3333, 0.5, 0.1511], ["Ga", 0.5, 0.8333, 0.1511], ["Ga", 0.5, 0.3333, 0.1511], ["Ga", 0.6667, 0.6667, 0.1511], ["Ga", 0.8333, 1.0, 0.1511], ["Ga", 0.6667, 0.1667, 0.1511], ["Ga", 0.8333, 0.5, 0.1511], ["Ga", 0.0, 0.8333, 0.1511], ["Ga", 1.0, 0.3333, 0.1511], ["N", 0.0, 0.5, 0.1635], ["N", 0.1667, 0.8333, 0.1635], ["N", 0.0, 0.0, 0.1635], ["N", 0.1667, 0.3333, 0.1635], ["N", 0.3333, 0.6667, 0.1635], ["N", 0.3333, 0.1667, 0.1635], ["N", 0.5, 0.5, 0.1635], ["N", 0.6667, 0.8333, 0.1635], ["N", 0.5, 0.0, 0.1635], ["N", 0.6667, 0.3333, 0.1635], ["N", 0.8333, 0.6667, 0.1635], ["N", 0.8333, 0.1667, 0.1635], ["Ga", 0.0, 0.5, 0.2015], ["Ga", 0.1667, 0.8333, 0.2015], ["Ga", 0.0, 0.0, 0.2015], ["Ga", 0.1667, 0.3333, 0.2015], ["Ga", 0.3333, 0.6667, 0.2015], ["Ga", 0.3333, 0.1667, 0.2015], ["Ga", 0.5, 0.5, 0.2015], ["Ga", 0.6667, 0.8333, 0.2015], ["Ga", 0.5, 0.0, 0.2015], ["Ga", 0.6667, 0.3333, 0.2015], ["Ga", 0.8333, 0.6667, 0.2015], ["Ga", 0.8333, 0.1667, 0.2015], ["N", 0.1667, 0.6667, 0.2139], ["N", 0.3333, 1.0, 0.2139], ["N", 0.1667, 0.1667, 0.2139], ["N", 0.3333, 0.5, 0.2139], ["N", 0.5, 0.8333, 0.2139], ["N", 0.5, 0.3333, 0.2139], ["N", 0.6667, 0.6667, 0.2139], ["N", 0.8333, 1.0, 0.2139], ["N", 0.6667, 0.1667, 0.2139], ["N", 0.8333, 0.5, 0.2139], ["N", 0.0, 0.8333, 0.2139], ["N", 1.0, 0.3333, 0.2139], ["H", 0.3333, 1.0, 0.2337], ["H", 0.1667, 0.1667, 0.2337], ["H", 0.3333, 0.5, 0.2337], ["H", 0.5, 0.8333, 0.2337], ["H", 0.6667, 0.6667, 0.2337], ["H", 0.6667, 0.1667, 0.2337], ["H", 0.8333, 0.5, 0.2337], ["H", 0.0, 0.8333, 0.2337], ["H", 1.0, 0.3333, 0.2337], ["O", 0.1989, 0.7771, 0.7651], ["O", 0.8705, 0.6896, 0.5803], ["Si", 0.1647, 0.233, 0.8319], ["O", 0.8523, 0.9814, 0.8699], ["N", 0.6506, 0.8435, 0.5856], ["Si", 0.2687, 0.9481, 0.7659], ["Ba", 0.6655, 0.4394, 0.7192], ["O", 0.2105, 0.8211, 0.9635], ["N", 0.4545, 0.3565, 0.6769], ["O", 0.4348, 0.0062, 0.7732], ["Si", 0.848, 0.5379, 0.8925], ["N", 0.5695, 0.8516, 0.6743], ["O", 0.5505, 0.2308, 0.8559], ["N", 0.2847, 0.4432, 0.9078], ["Ba", 0.2502, 0.7508, 0.7127], ["Si", 0.1423, 0.9405, 0.8169], ["Ba", 0.823, 0.2462, 0.8483], ["Ba", 0.1933, 0.1604, 0.6565], ["O", 0.8555, 0.9799, 0.9215], ["O", 0.3356, 0.1692, 0.5795], ["O", 0.2014, 0.9804, 0.6867], ["O", 0.9135, 0.7048, 0.8918], ["O", 0.9976, 0.4248, 0.7863], ["O", 0.6794, 0.4738, 0.884], ["O", 0.9629, 0.1569, 0.6407], ["N", 0.2461, 0.3465, 0.857], ["Ba", 0.6608, 0.6296, 0.6073], ["N", 0.6873, 0.5278, 0.6549], ["Si", 0.3792, 0.4609, 0.8366], ["N", 0.1196, 0.2802, 0.7616], ["Si", 0.922, 0.3641, 0.7254], ["N", 0.7951, 0.319, 0.7489], ["Si", 0.4914, 0.8317, 0.594], ["O", 0.1327, 0.1359, 0.7181], ["Ba", 0.954, 0.7451, 0.6694], ["N", 0.4898, 0.9817, 0.5851], ["Si", 0.5618, 0.3442, 0.6511], ["O", 0.3514, 0.986, 0.9214], ["O", 0.573, 0.6196, 0.6962], ["Si", 0.1444, 0.9877, 0.7152], ["O", 0.8986, 0.2086, 0.8966], ["Ba", 0.4835, 0.5688, 0.9393], ["O", 0.5233, 0.457, 0.8455], ["Si", 0.8537, 0.5082, 0.9538], ["Ba", 0.7636, 0.23, 0.6025], ["Ba", 0.6778, 0.1752, 0.9283], ["N", 0.189, 0.0021, 0.7868], ["Si", 0.5471, 0.5306, 0.6686], ["N", 0.0863, 0.4889, 0.735], ["O", 0.4549, 0.4449, 0.5801], ["Si", 0.3436, 0.9837, 0.9523], ["O", 0.6904, 0.8404, 0.9626], ["O", 0.4105, 0.6181, 0.8353], ["Si", 0.108, 0.4347, 0.7639], ["Si", 0.2533, 0.3054, 0.8898], ["O", 0.0155, 0.2123, 0.8258], ["O", 0.4088, 0.3773, 0.7605], ["O", 0.6203, 0.234, 0.6524], ["O", 0.9189, 0.4779, 0.8734], ["Ba", 0.654, 0.0276, 0.747], ["O", 0.4744, 0.5959, 0.6492], ["N", 0.4569, 0.3021, 0.624], ["O", 0.7203, 0.3649, 0.9651], ["Si", 0.0217, 0.1512, 0.7386], ["Ba", 0.9378, 0.0006, 0.6036], ["Si", 0.1737, 0.6583, 0.9517], ["Ba", 0.3457, 0.7616, 0.8022], ["Ba", 0.9339, 0.6589, 0.7761], ["O", 0.6216, 0.3358, 0.5806], ["N", 0.1136, 0.1406, 0.8971], ["N", 0.2994, 0.3454, 0.8101], ["N", 0.9019, 0.9983, 0.7507], ["O", 0.2388, 0.8874, 0.8317], ["N", 0.3361, 0.3653, 0.9745], ["Si", 0.2851, 0.3702, 0.7774], ["Ba", 0.1904, 0.5664, 0.8793], ["O", 0.2964, 0.635, 0.9647], ["O", 0.7551, 0.3958, 0.7982], ["O", 0.3544, 0.6876, 0.5791], ["N", 0.0132, 0.5321, 0.9635], ["O", 0.2885, 0.6485, 0.6704], ["Si", 0.9353, 0.0828, 0.8942], ["Ba", 0.244, 0.4706, 0.6079], ["O", 0.1725, 0.6698, 0.9211], ["N", 0.0083, 0.2867, 0.5763], ["O", 0.7536, 0.8705, 0.7107], ["O", 0.7658, 0.1595, 0.7923], ["Ba", 0.0949, 0.3064, 0.9424], ["N", 0.9885, 0.8422, 0.7193], ["Si", 0.8278, 0.9885, 0.9533], ["O", 0.8613, 0.3906, 0.6991], ["Ba", 0.3171, 0.4472, 0.7159], ["O", 0.9416, 0.2183, 0.7204], ["O", 0.2669, 0.0007, 0.7356], ["O", 0.1652, 0.0832, 0.8346], ["Ba", 0.0814, 0.7062, 0.599], ["O", 0.8343, 0.4795, 0.9223], ["O", 0.4046, 0.2931, 0.8877], ["Ba", 0.0384, 0.8784, 0.9299], ["Si", 0.5407, 0.3589, 0.8682], ["Si", 0.8211, 0.3184, 0.7816], ["O", 0.4835, 0.758, 0.7249], ["Si", 0.8518, 0.8471, 0.7335], ["Ba", 0.2888, 0.0238, 0.8758], ["O", 0.4896, 0.013, 0.9648], ["N", 0.0064, 0.4221, 0.5804], ["O", 0.9741, 0.8254, 0.8192], ["O", 0.9708, 0.9945, 0.9654], ["Ba", 0.8952, 0.0033, 0.7988], ["Ba", 0.4843, 0.2333, 0.8001], ["Ba", 0.784, 0.7422, 0.8555], ["Si", 0.4672, 0.3079, 0.5917], ["Ba", 0.7878, 0.1373, 0.6729], ["O", 0.0762, 0.8948, 0.6309], ["Ba", 0.3839, 0.0085, 0.6293], ["Si", 0.5899, 0.7795, 0.7013], ["N", 0.4277, 0.7892, 0.6252], ["Si", 0.4378, 0.7308, 0.6548], ["O", 0.2836, 0.0802, 0.963], ["O", 0.7615, 0.7028, 0.7495], ["O", 0.2714, 0.5192, 0.7758], ["O", 0.8398, 0.644, 0.9622], ["N", 0.8257, 0.1346, 0.9612]]}, "definitions": "The barrier for holes is the channel's valence edge less the insulator's, and that for electrons is the insulator's conduction edge less the channel's. By our own rule, the glass's valence edge passes over one filled level for every 20 anions, which in oxides usually puts it 0.2 to 0.7 eV under the highest, and with nitrogen can put it further. Its conduction edge passes over up to as many empty levels that are spread over fewer than ten atoms.", "run_times": ["r²SCAN and HSE06 on the channel's crystal (4 atoms): 11 s on 16 vCPUs (Intel Xeon).", "melt, quench and vibrations of the glass with PET-MAD, 6 runs (106 atoms): 1,385 to 3,229 s each on 4 vCPUs (AMD EPYC).", "r²SCAN relaxation of the glass in the DFT code, 6 runs (106 atoms): 130 to 795 s each on 16 vCPUs (AMD EPYC, Intel Xeon).", "levels of the glass in the DFT code, once with HSE06 and twice with dielectric-dependent PBE0, 6 runs (106 atoms): 310 to 384 s each on 16 vCPUs (Intel Xeon).", "melt and quench of the insulator on the channel with PET-MAD, 10 runs (291 atoms): 984 to 1,784 s each on 16 vCPUs (AMD EPYC, Intel Xeon).", "r²SCAN relaxation of the stack in the DFT code, 10 runs (381 atoms): 373 to 1,045 s each on 16 vCPUs (AMD EPYC, Intel Xeon)."]}